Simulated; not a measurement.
{"formula": "Y3Mg3Zn8", "space_group": "Immm", "property": "plasma frequency and Fermi velocity", "method": {"name": "r²SCAN", "program": "The DFT code and BoltzTraP2 26.3.1", "known_error": "In our tests on 28 metals, its plasma frequencies missed the measured ones by 13% in the median and were mostly too high, most of all in the magnets Fe and FeSn, at 1.7 and 2.6 times the measured."}, "notes": ["BoltzTraP2 interpolated the bands from 2349 irreducible k-points. The sums over the Fermi surface are at 300 K, without spin–orbit coupling. The plasma frequency is Drude's, unscreened. All electrons are taken to have one mean free path λ, which isn't calculated. Correlations that make electrons heavier are left out."], "structure": {"cell": {"a": 4.387, "b": 9.144, "c": 13.353}, "sites": [["Y", "2a", 0, 0, 0], ["Y", "4i", 0, 0, 0.2932], ["Mg", "2d", 0.5, 0, 0.5], ["Mg", "4h", 0, 0.206, 0.5], ["Zn", "8l", 0, 0.2715, 0.1458], ["Zn", "8l", 0, 0.3652, 0.3349]], "relaxed_in": "r²SCAN", "starting_structure": "a calculated one from the Alexandria database"}, "values": {"plasma_frequency_eV": 4.01, "rms_fermi_velocity_1e5_m_per_s": 4.9, "resistivity_times_mean_free_path_1e-16_ohm_m2": 16.3, "lowest_plasma_frequency_eV": 3.34, "highest_plasma_frequency_eV": 5.0, "resistivity_times_mean_free_path_along_best_axis_1e-16_ohm_m2": 11.4, "resistivity_times_mean_free_path_along_worst_axis_1e-16_ohm_m2": 21.7}, "ground_state": {"method": "r²SCAN", "program": "dft", "energy_above_hull_meV_per_atom": 16, "magnetic_order": "none"}, "notes_on_the_results": {"notes": ["The plasma frequency is 5.00 eV along a, 3.46 along b and 3.34 along c, with a root mean square of 4.01. On their own k-mesh, these sums have 0.49 states per eV and atom at the Fermi level.", "The resistivity times λ is 11.4 × 10⁻¹⁶ Ω m² along a, 20.1 along b and 21.7 along c, with a harmonic mean of 16.3."]}, "run_times": {"this_property": ["r²SCAN single point with band energies, 10 runs (14 atoms, 189 k-points): from 11 s (bands at 54 k-points) to 47 s (bands at 1,174 k-points) on 16 vCPUs (AMD EPYC), summing to 5.0 min.", "BoltzTraP2, band interpolation and Boltzmann transport, 5 runs (14 atoms, 8 bands): from 3 s (54 irreducible k-points) to 34 s (2,349 irreducible k-points) on 4 vCPUs (AMD EPYC), summing to 51 s.", "Together these used 84 vCPU-minutes."]}}